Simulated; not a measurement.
{"step": "H in the O vacancy + H on a nearby anion → the vacancy + H₂, in a cell of charge +2", "site": "a vacancy of O", "place": "1.2 Å into the amorphous Al₂O₃ from interface 1, amorphous InGaZnO₄ under amorphous Al₂O₃", "stack": "amorphous Al₂O₃ on amorphous InGaZnO₄", "series": ["the reactions of one O vacancy (at O101, a vacancy of O) in a stack of amorphous Al₂O₃ on amorphous InGaZnO₄, by the reagent", "the step H in the O vacancy + H on a nearby anion → the vacancy + H₂, in a cell of charge +2, at the O vacancy of amorphous Al₂O₃ in a stack of amorphous Al₂O₃ on amorphous InGaZnO₄, by its depth at interface 1, amorphous InGaZnO₄ under amorphous Al₂O₃", "H in the O vacancy + H on a nearby anion → the vacancy + H₂, in a cell of charge +2, at the vacancy that O101 leaves in a stack of amorphous Al₂O₃ on amorphous InGa₃Zn₂O₈, and in stacks made from the same glass, by the channel's share of In among In and Ga"], "model": "The clean cell has 270 atoms and is 11.0 × 11.0 Å in the plane. It repeats 14 Å of amorphous InGaZnO₄ and 11 Å of amorphous Al₂O₃, with no vacuum. The periodic stack has 14 Å of amorphous InGaZnO₄ and 11 Å of amorphous Al₂O₃, with two abrupt interfaces and no hydrogen. Both glasses were melted and quenched together, with walls to keep their cations from mixing, on the learned potential NEP89, and then annealed on the learned potential PET-MAD, while a restraint kept the layers from polarising along the normal. This one was chosen from 8 that r²SCAN relaxed, by their energies, gaps, built-in fields and odd coordinations. r²SCAN aged it by keeping whichever of 630 local disturbances lowered it, and relaxed its atoms and its period at a fixed area. The disorder of so small a cell leaves a built-in field of about 0.4 V/nm in the amorphous InGaZnO₄, in r²SCAN. It is one model of many possible local structures.", "method": "Plane-wave PAW DFT in our DFT code, with waves that fade out about a cutoff of 510 eV and end at 561, the one k-point (¼, ¼, ¼) and 0.01 eV of Gaussian smearing. A model of springs sketched routes for this step, with its possible partners and the sides from which they meet. A learned potential followed those, and proposed 4 routes. The meta-GGA r²SCAN took a single point at each one's top, and relaxed the ends of the lowest 3, with all atoms free in a fixed lattice. It ran a climbing-image nudged elastic band of five inner images on 3 of them, and the one with about the lowest top is given, with a preference for the named bonds and for low ends. The screened hybrid HSE06 then relaxed that route's ends and band again. The values in the double range-separated hybrid HISS are single points on HSE06's structures. A charge's periodic images are removed by this study's own solution of Komsa and Pasquarello's model for layered dielectrics. A band edge is the bulk's in the same functional, lined up by the potential in its layer. Every functional's start, top and end were solved with a search for lower electronic states. This is one step at one site of one model, and another mechanism can be lower. The energies have no vibrations, tunnelling or temperature.", "known_errors": "Against 10 measured activation energies of H₂'s reaction with dangling bonds and of the H's loss, with zero-point terms, HSE06 was 0.35 eV off on average (16% of their size). That missed our marks, but beat predicting no change between like cases. The others' mean misses were: HISS 0.36 eV (17%), r²SCAN 0.39 eV (18%). At the Si and Ge of a channel, its barriers counted from H₂ in the gas were on average 0.33 eV too low (21%), and its energies to free an H atom 0.48 eV too high (18%). Some of the measured barriers count from H₂ dissolved in the oxide, which could move that first error by 0.1 eV (6%) either way. Those are all in Si, SiGe, SiC or SiO₂, and no other material's, passivant's or step's energy was checked. In 162 cases drawn at random, a wider search from another seed found a top over 0.1 eV lower in r²SCAN for 11, by up to 1.05 eV (65% of its barrier). In 124 cases, VASP's r²SCAN barrier on the same structures differed by 0.01 eV on average (0.9%).", "notes": ["In HSE06 and r²SCAN an atom over 5 Å away moves by over 0.4 Å between the ends, so the energies may include a change in the stack itself."], "conventions": "The reaction energy is the end's less the start's. Each is this route's own local minimum, with the reactants or the products side by side, and their lowest form can lie well under it. Atoms keep their numbers in the clean stack, but for added ones and the site's own H, which follow those, and z runs across the layers. Each near atom is given in one periodic image, so a bond may cross the cell's edge. An IAO charge is an atom's charge in our DFT code's intrinsic atomic orbitals. This thin cell's gap is wider than the bulk's, so it can hold a carrier on atoms that it would leave in a thick layer.", "bonds_in_HSE06": {"broken": ["Ga11–H271", "Zn60–O129", "O240–H272"], "formed": ["Zn60–O126", "H271–H272"]}, "barrier_eV": {"HSE06": 1.15, "HISS": 1.29, "r²SCAN": 1.1}, "reverse_barrier_eV": {"HSE06": 0.08, "HISS": 0.14, "r²SCAN": 0.05}, "reaction_energy_eV": {"HSE06": 1.07, "HISS": 1.15, "r²SCAN": 1.06}, "agreement_of_the_functionals": {"spread_of_the_barrier": "0.19 eV, or 17% of HSE06's barrier", "all_give_the_reaction_energy_one_sign": true}, "paths": {"HSE06": {"distance_along_it_angstrom": [0.0, 0.65, 0.82, 1.62, 2.21, 2.75, 3.26], "uncorrected_energy_eV": [0.0, 0.0, 0.0, 0.36, 1.24, 1.2, 1.18], "lengths_angstrom": {"Ga11–H271": [1.56, 1.56, 1.56, 1.6, 1.87, 2.03, 2.1], "Zn60–O126": [2.9, 2.25, 2.17, 2.17, 2.16, 2.16, 2.16], "Zn60–O129": [2.19, 2.7, 2.81, 2.8, 2.81, 2.81, 2.81], "Al164–H271": [3.35, 3.33, 3.32, 3.21, 3.17, 3.3, 3.43], "Al178–H271": [3.15, 3.17, 3.22, 3.71, 3.73, 3.4, 3.05], "O240–H272": [0.96, 0.96, 0.96, 1.02, 1.65, 2.05, 2.33], "H271–H272": [2.15, 2.14, 2.08, 1.35, 0.83, 0.77, 0.77]}}, "r²SCAN": {"distance_along_it_angstrom": [0.0, 0.42, 0.74, 1.5, 1.86, 2.36, 3.21], "uncorrected_energy_eV": [0.0, 0.01, -0.01, 0.17, 0.76, 1.18, 1.14], "lengths_angstrom": {"Ga11–H271": [1.55, 1.55, 1.55, 1.57, 1.67, 1.88, 2.07], "Zn60–O126": [2.85, 2.43, 2.19, 2.17, 2.17, 2.17, 2.17], "Zn60–O129": [2.21, 2.5, 2.78, 2.79, 2.8, 2.8, 2.8], "Al164–H271": [3.34, 3.34, 3.35, 3.25, 3.15, 3.19, 3.42], "Al178–H271": [3.09, 3.15, 3.11, 3.59, 3.72, 3.63, 3.06], "O240–H272": [0.96, 0.96, 0.96, 0.99, 1.19, 1.74, 2.3], "H271–H272": [2.21, 2.16, 2.2, 1.53, 1.13, 0.81, 0.77]}}}, "hydrogen's_vibrations_in_r²SCAN": {"moving_atoms_with_all_others_held": ["H271", "H272"], "harmonic_modes_per_cm": {"start": [549, 627, 659, 811, 1962, 3660], "top": [141, 380, 756, 888, 1081, 3217], "end": [222, 280, 438, 589, 741, 4018]}, "note": "The top's unstable mode needs atoms that are held here, so it isn't among these, and the top's zero-point term keeps a mode too many.", "zero_point_energy_to_add_eV": {"barrier": {"H": -0.112, "D": -0.079}, "reverse_barrier": {"H": 0.011, "D": 0.008}, "reaction_energy": {"H": -0.123, "D": -0.087}}}, "rates": {"about": "Estimates as (kT/h) exp(−barrier/kT), with any zero-point term above, and with no entropy or tunnelling. They are for atoms that already lie as at that end, so the supply of a reactant isn't in them. A barrier under 0.15 eV has none, nor has a path with no top between its ends, or an end that is held or that lies over a dip. The isotope ratio is from the harmonic partition functions of the modes above. An error of 0.1 eV is a factor of 18 at 125 °C, and of 6 at 400 °C.", "forward at 125 °C": {"log10_per_second": {"HSE06": -0.2, "HISS": -2.0, "r²SCAN": 0.4}, "spread_in_decades": 2.4, "rate_over_that_with_D_for_every_moving_H": 2.1}, "forward at 400 °C": {"log10_per_second": {"HSE06": 5.4, "HISS": 4.3, "r²SCAN": 5.7}, "spread_in_decades": 1.4, "rate_over_that_with_D_for_every_moving_H": 1.4}, "reverse at 125 °C": {"log10_per_second": {"HISS": 11.0}, "rate_over_that_with_D_for_every_moving_H": 1.1}, "reverse at 400 °C": {"log10_per_second": {"HISS": 12.0}, "rate_over_that_with_D_for_every_moving_H": 1.1}}, "electrons_in_HSE06": {"gap of amorphous InGaZnO₄, eV": 2.62, "start": {"iao_charges": {"H271": -0.15, "H272": 0.42, "Al178": 1.34, "Al164": 1.4, "Ga11": 0.88, "O240": -0.73}}, "top": {"iao_charges": {"H271": -0.08, "H272": 0.21, "Al178": 1.34, "Al164": 1.37, "Ga11": 1.12, "O240": -0.89}}, "end": {"iao_charges": {"H271": 0.01, "H272": 0.12, "Al178": 1.33, "Al164": 1.37, "Ga11": 1.15, "O240": -0.93}}}, "ends_in_HSE06": {"start": [{"atom": "H271", "bonds_angstrom": {"Ga11": 1.555}}, {"atom": "H272", "bonds_angstrom": {"O240": 0.961}}, {"atom": "Al178", "bonds_angstrom": {"O122": 1.716, "O264": 1.737, "O262": 1.749, "O115": 1.894}, "bond_angles_degrees": [92.5, 100.9, 107.8, 109.6, 117.2, 123.5]}, {"atom": "Al164", "bonds_angstrom": {"O137": 1.71, "O215": 1.739, "O240": 1.814, "O202": 1.833}, "bond_angles_degrees": [85.2, 103.9, 110.2, 113.7, 113.9, 126.4]}, {"atom": "Ga11", "bonds_angstrom": {"H271": 1.555, "O106": 1.841, "O193": 1.849, "O216": 1.984}, "bond_angles_degrees": [84.1, 106.3, 110.8, 111.0, 119.4, 123.4]}, {"atom": "O240", "bonds_angstrom": {"H272": 0.961, "Al164": 1.814, "Al153": 1.922, "Al172": 2.055}, "bond_angles_degrees": [92.9, 95.9, 102.0, 118.3, 118.9, 127.4]}], "end": [{"atom": "H271", "bonds_angstrom": {"H272": 0.766}}, {"atom": "H272", "bonds_angstrom": {"H271": 0.766}}, {"atom": "Al178", "bonds_angstrom": {"O122": 1.713, "O264": 1.748, "O262": 1.758, "O115": 1.873}, "bond_angles_degrees": [93.0, 103.5, 105.8, 112.0, 115.8, 122.8]}, {"atom": "Al164", "bonds_angstrom": {"O137": 1.728, "O240": 1.742, "O215": 1.768, "O202": 1.884}, "bond_angles_degrees": [87.8, 106.6, 108.6, 111.7, 116.7, 124.9]}, {"atom": "Ga11", "bonds_angstrom": {"O193": 1.774, "O106": 1.798, "O216": 1.813}, "bond_angles_degrees": [93.2, 124.1, 134.5]}, {"atom": "O240", "bonds_angstrom": {"Al164": 1.742, "Al153": 1.816, "Al172": 1.869}, "bond_angles_degrees": [95.6, 96.5, 118.0]}]}, "near_atoms_in_HSE06_angstrom": {"start": {"H272": [-0.64, 0.56, 0.08], "H271": [0.94, -0.9, 0.02], "O240": [-1.02, 1.06, 0.8], "Ga11": [1.82, -0.34, -1.13], "O61": [-1.78, -1.31, 1.2], "Al164": [0.02, 1.42, 2.25], "O216": [1.78, 1.63, -0.95], "Al172": [-2.81, 0.11, 1.1], "O137": [0.19, -0.1, 3.02], "O204": [-2.94, 0.34, -0.7], "O215": [1.58, 2.06, 1.85], "O193": [1.37, -1.11, -2.75], "Zn47": [0.32, 2.57, -1.92], "O226": [-0.1, 3.27, 0.12], "Al153": [-1.84, 2.8, 0.72], "Al192": [1.68, 3.02, 0.29], "O106": [3.64, -0.13, -0.99], "O221": [-2.52, 0.15, 3.03], "O202": [-1.23, 2.7, 2.64], "O82": [-3.34, 1.87, 1.46], "O264": [2.44, -3.34, -1.0], "O262": [1.56, -3.66, 1.65], "Al179": [3.81, 1.68, -0.98], "Al178": [2.94, -3.25, 0.66], "O122": [4.01, -2.05, 1.26], "O129": [-0.64, -1.09, -5.93], "Ga14": [2.65, -5.11, -1.43], "Al157": [2.2, -5.35, 1.94], "O115": [3.86, -4.83, 1.14], "O225": [5.44, -3.38, -0.42], "Al146": [-5.25, -4.22, 1.2], "Zn60": [-1.15, -1.33, -8.05], "O126": [-1.08, -1.92, -10.89]}, "top, those over 0.1 Å from the start": {"H272": [0.0, 0.0, 0.0], "H271": [0.48, -0.64, -0.21], "Ga11": [1.84, -0.09, -1.37], "O216": [1.74, 1.72, -1.02], "Al172": [-2.66, 0.16, 1.07], "Zn47": [0.15, 2.72, -1.84], "O106": [3.58, -0.09, -0.88], "O129": [-0.58, -1.04, -5.79], "Zn60": [-1.03, -1.34, -8.54], "O126": [-1.11, -1.85, -10.64]}, "end, those over 0.1 Å from the start": {"H272": [0.42, -0.55, 0.05], "H271": [0.92, -1.13, 0.02], "Ga11": [1.95, -0.07, -1.47], "O216": [1.68, 1.66, -1.0], "Al172": [-2.64, 0.18, 1.06], "Zn47": [0.11, 2.69, -1.81], "O106": [3.66, -0.06, -0.9], "Al179": [3.97, 1.73, -0.95], "O129": [-0.59, -1.04, -5.8], "Zn60": [-1.03, -1.35, -8.55], "O126": [-1.11, -1.85, -10.65]}}, "other_routes_in_r²SCAN": ["Its top lies 0.61 eV over the given one's.", "Its top lies 0.57 eV over the given one's."], "run_times": ["r²SCAN relaxation in our DFT code (270 atoms): 71 s on 16 vCPUs (AMD EPYC).", "r²SCAN single point with a search for lower states in our DFT code, 4 runs (270 to 271 atoms): 135 to 230 s each on 16 vCPUs (AMD EPYC).", "sketches of the reaction's routes from a model of springs: 6 s on 2 vCPUs (AMD EPYC).", "searches for saddles and their ends with a learned potential, and not DFT (271 atoms): 80 s on one shared H100.", "r²SCAN single point in our DFT code, 4 runs (271 atoms): 69 to 146 s each on 16 vCPUs (AMD EPYC, Intel Xeon).", "r²SCAN relaxation of a reaction's end in our DFT code, 6 runs (271 atoms): 103 to 178 s each on 16 vCPUs (AMD EPYC).", "r²SCAN elastic band in our DFT code, 3 runs (271 atoms): 1,185 to 1,613 s each on 16 vCPUs (AMD EPYC, Intel Xeon).", "HSE06 relaxation in our DFT code (270 atoms): 19 s on one H200.", "HSE06 single point with a search for lower states in our DFT code, 4 runs (270 to 271 atoms): 35 to 44 s each on one H200.", "HSE06 relaxation of a reaction's end in our DFT code, 2 runs (271 atoms): 22 s each on one H200.", "HSE06 elastic band in our DFT code (271 atoms): 124 s on one H200.", "HISS single point with a search for lower states in our DFT code, 3 runs (271 atoms): 55 to 73 s each on one H200.", "HISS single point with a search for lower states in our DFT code (270 atoms): 63 s on one H100.", "r²SCAN displacements of hydrogen in our DFT code, 3 runs (271 atoms): 353 to 514 s each on 16 vCPUs (AMD EPYC)."]}